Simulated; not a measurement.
{"formula": "Co6NiPt5", "space_group": "Immm", "property": "plasma frequency and Fermi velocity", "method": {"name": "r²SCAN", "program": "The DFT code and BoltzTraP2 26.3.1", "known_error": "In our tests on 28 metals, its plasma frequencies missed the measured ones by 13% in the median and were mostly too high, most of all in the magnets Fe and FeSn, at 1.7 and 2.6 times the measured."}, "notes": ["BoltzTraP2 interpolated the bands from 4246 irreducible k-points. The sums over the Fermi surface are at 300 K, without spin–orbit coupling. The plasma frequency is Drude's, unscreened. All electrons are taken to have one mean free path λ, which isn't calculated. Correlations that make electrons heavier are left out.", "These are the figures of the magnetic order that is given, and can change much with that order.", "The remaining notes are on the crystal's structure and ground state.", "r²SCAN puts the magnetic metals Cr, Fe and Co too low in energy beside many of their compounds, so one that has been made can seem unstable, most of all where that element is among its competing phases.", "r²SCAN can give a metal moments that are too large, or that the real one lacks, and can choose the wrong order."], "values": {"plasma_frequency_eV": 5.57, "rms_fermi_velocity_1e5_m_per_s": 4.93, "resistivity_times_mean_free_path_1e-16_ohm_m2": 10.2, "lowest_plasma_frequency_eV": 5.45, "highest_plasma_frequency_eV": 5.75, "resistivity_times_mean_free_path_along_best_axis_1e-16_ohm_m2": 9.43, "resistivity_times_mean_free_path_along_worst_axis_1e-16_ohm_m2": 11.2, "spin_polarisation_of_current_percent": 54}, "structure": {"cell": {"a": 3.714, "b": 7.465, "c": 11.208}, "sites": [["Co", "4g", 0, 0.247, 0], ["Co", "8l", 0, 0.2522, 0.3371], ["Ni", "2b", 0, 0.5, 0.5], ["Pt", "2c", 0.5, 0.5, 0], ["Pt", "4i", 0, 0, 0.1582], ["Pt", "4j", 0.5, 0, 0.3304]], "relaxed_in": "r²SCAN", "starting_structure": "a calculated one from the Alexandria database"}, "ground_state": {"method": "r²SCAN", "program": "dft", "energy_above_hull_meV_per_atom": 19, "magnetic_order": "ferromagnetic"}, "notes_on_the_results": {"notes": ["The plasma frequency is 5.75 eV along a, 5.50 along b and 5.45 along c, with a root mean square of 5.57.", "The resistivity times λ is 9.43 × 10⁻¹⁶ Ω m² along a, 10.1 along b and 11.2 along c, with a harmonic mean of 10.2.", "The mean plasma frequency is 4.89 eV for the majority spin and 2.68 eV for the minority spin, which add in squares. In these sums the two spins have 0.15 and 0.48 states per eV and atom, with root-mean-square velocities of 8.91 and 2.71 × 10⁵ m/s. With one relaxation time, the current's spin polarisation is 54%, in favour of the majority spin."]}, "run_times": {"this_property": ["r²SCAN single point with band energies, 27 runs (12 atoms, 675 k-points, spin-polarised): from 33 s (bands at 98 k-points) to 85 s (bands at 304 k-points) on 16 vCPUs, summing to 24 min.", "BoltzTraP2, band interpolation and Boltzmann transport, 4 runs (12 atoms, 19 bands): from 33 s (98 irreducible k-points) to 50 s (1,513 irreducible k-points) on 4 vCPUs (AMD EPYC), summing to 2.6 min.", "BoltzTraP2, band interpolation and Boltzmann transport (12 atoms, 21 bands, 4,246 irreducible k-points): 88 s on 32 vCPUs (AMD EPYC).", "Together these used 7.4 vCPU-hours."]}}